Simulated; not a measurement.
{"formula": "Ba3CeRe2N8", "space_group": "P-3m1", "property": "refractive index and optical absorption", "method": {"name": "r²SCAN by independent particles, moved to HSE06's gap, without excitons, local fields, phonons or spin–orbit coupling", "program": "dft", "known_error": "In our tests on 54 crystals with direct gaps over 1.2 eV, it missed the refractive index measured below the gap by 3% on average, while Abbe numbers were about a quarter too high, and absorption near the edge was often only half the measured."}, "notes": ["If p, d or f levels of Re form a band edge, spin–orbit coupling mixes them, which can brighten a weak or forbidden transition, though not one that parity forbids. r²SCAN misplaces the f levels of Ce, so the transitions from or to them are unreliable.", "The onsets share the error of HSE06's gap. In our three tests on gaps that end in an empty f level, HSE06 without spin–orbit coupling lay 0 to 1.1 eV above the measured optical gap.", "The remaining notes are on the crystal's structure and ground state.", "The gap in r²SCAN is typically 20 to 30% too narrow, by our tests.", "With spin–orbit coupling a gap in r²SCAN is usually too narrow, so it needn't be nearer the real one than the gap without."], "caution": "Some of these results are doubtful; see the notes after them.", "structure": {"cell": {"a": 6.118, "c": 7.782}, "sites": [["Ba", "1a", 0, 0, 0], ["Ba", "2d", "1/3", "2/3", 0.3297], ["Ce", "1b", 0, 0, 0.5], ["Re", "2d", "1/3", "2/3", 0.7736], ["N", "2d", "1/3", "2/3", 0.9986], ["N", "6i", 0.172, 0.828, 0.6889]], "relaxed_in": "r²SCAN", "starting_structure": "a calculated one from the Alexandria database"}, "values": {"refractive_index_at_long_wavelengths": 2.63, "electronic_permittivity": 6.89, "refractive_index_at_589_nm": 2.98, "refractive_index_at_589_nm_by_polarisation": {"across c": 2.98, "along c": 2.97}, "birefringence_at_long_wavelengths": 0.075, "birefringence_at_589_nm": 0.01, "abbe_number": null, "onset_of_direct_absorption_at_1_per_μm_eV": 2.47, "onset_above_band_gap_eV": 0.14, "onset_of_direct_absorption_at_10_per_μm_eV": 2.54, "direct_absorption_at_589_nm_per_μm": 0, "efficiency_of_an_ideal_solar_cell_0.5_μm_thick_by_direct_absorption_percent": 12.7}, "ground_state": {"method": "r²SCAN", "program": "dft", "energy_above_hull_meV_per_atom": 0, "magnetic_order": "none"}, "notes_on_the_results": {"notes": ["Every transition is moved up by 0.92 eV, which makes the least direct gap 2.41 eV, as in HSE06. The band gap in HSE06 is 2.33 eV, and without phonons nothing is absorbed between the two.", "The transition across r²SCAN's least direct gap, at M, is weak: its Kane energy 2|p|²/m is 0.02 eV, as a mean over polarisations (0.03 across c and 0.00 along c). The first transition at that point whose mean Kane energy is 1 eV or more lies 1.45 eV higher.", "The polarisations' onsets lie close together: their spread, from where one reaches 1 per μm to where all do, is 0.02 eV.", "Up to 9 eV, the mean ε₂, smoothed by 0.1 eV, has peaks of 6.7 at 2.9 eV, 5.8 at 4.1 eV, 6.4 at 5.0 eV and 5.8 at 6.7 eV.", "The mean index rises by 0.9144 from 656 to 486 nm, for an Abbe number of 2.2, which doesn't count, since the crystal absorbs at or near those wavelengths.", "Sunlight (AM1.5G) offers 8.4 mA/cm² above the band gap of 2.33 eV, of which a film 500 nm thick on a mirror, with no reflection at its front, absorbs 6.8 by direct transitions. With only the radiative loss of a perfect absorber with that gap, a film's efficiency would be 12.7%.", "Spin–orbit coupling, which is left out, narrows the least direct gap by 0.12 eV, and may move the onsets by as much."]}, "run_times": {"this_property": ["HSE06 single point (14 atoms, 72 k-points): 58 s on 16 vCPUs (Intel Xeon).", "r²SCAN single point with independent-particle optics (14 atoms, 100 k-points, 144 bands, k·p interpolation between the k-points): 53 s on 4 vCPUs (AMD EPYC).", "r²SCAN single point with independent-particle optics (14 atoms, 100 k-points, 1 k-point for the optics, 57 empty bands): 16 s on 4 vCPUs (AMD EPYC).", "Together these used 20 vCPU-minutes."]}}